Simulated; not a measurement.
{"formula": "K6MgBr8", "space_group": "Fm-3m", "property": "spin–orbit splittings at the band edges", "method": {"name": "r²SCAN with spin–orbit coupling", "program": "dft", "known_error": "In our tests on 11 semiconductors with no atom heavier than tellurium, r²SCAN's split-off energies were typically 5% under the measured ones (in Carrier and Wei, arXiv:cond-mat/0403409), while its gaps are usually too narrow, and its spin splittings have had only one test against measurement (Sakano et al., arXiv:1205.3005)."}, "notes": ["The bands, and so the gap, were made self-consistent with spin–orbit coupling, with no atom moved.", "The crystal has an inversion, which with time reversal keeps every level twofold, so no band's spins are split.", "The remaining notes are on the crystal's structure and ground state.", "The gap of a halide in r²SCAN+rVV10 is typically 25 to 35% too narrow, by our tests."], "structure": {"cell": {"a": 12.908}, "sites": [["K", "24d", 0, 0.25, 0.25], ["Mg", "4a", 0, 0, 0], ["Br", "8c", 0.25, 0.25, 0.25], ["Br", "24e", 0.2114, 0, 0]], "relaxed_in": "r²SCAN+rVV10", "starting_structure": "a calculated one, made by putting other elements into a structure from the Materials Project or the Crystallography Open Database and relaxing it with the learned potential PET-OMat"}, "values": {"r²SCAN_gap_without_the_coupling_eV": 4.97, "r²SCAN_gap_with_the_coupling_eV": 4.81, "valence_top_at": "Γ", "conduction_bottom_at": "Γ", "valence_spin_splitting_meV": 0, "valence_spin_splitting_coefficient_α_eV_Å": 0, "conduction_spin_splitting_meV": 0, "conduction_spin_splitting_coefficient_α_eV_Å": 0}, "ground_state": {"method": "r²SCAN+rVV10", "program": "dft", "energy_above_hull_meV_per_atom": 21, "magnetic_order": "none"}, "notes_on_the_results": {"notes": ["Without the coupling, the valence edge at Γ is a threefold level. With it, the second pair of levels there lies under 1 meV lower than the first, and the third 208 meV lower. The closest fit to one threefold level has a split-off energy of 208 meV. That doesn't count as a value, since without the coupling another level lies only 168 meV beyond it, and may be among those pairs.", "Without the coupling, the conduction edge isn't a threefold level that lies clear of the other bands, so it gets no split-off energy."]}, "run_times": {"this_property": ["r²SCAN single point, 2 runs (15 atoms): 8 s (16 k-points) and 12 s (4×4×4 k-mesh) on 4 vCPUs (Intel Xeon).", "r²SCAN single point with band energies, 2 runs (15 atoms, 16 k-points): 13 s (bands at 11 k-points) and 18 s (bands at 22 k-points) on 4 vCPUs (Intel Xeon).", "r²SCAN+SOC single point with band energies (15 atoms, 16 k-points, with a search for the band edges over many further k-points): 12 s on 16 vCPUs (Intel Xeon).", "Together these used 6.6 vCPU-minutes."]}}